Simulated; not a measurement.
{"formula": "MgNiBi", "space_group": "P4/nmm", "property": "plasma frequency and Fermi velocity", "method": {"name": "r²SCAN", "program": "The DFT code and BoltzTraP2 26.3.1", "known_error": "In our tests on 28 metals, its plasma frequencies missed the measured ones by 13% in the median and were mostly too high, most of all in the magnets Fe and FeSn, at 1.7 and 2.6 times the measured."}, "notes": ["BoltzTraP2 interpolated the bands from 168 irreducible k-points. The sums over the Fermi surface are at 300 K, without spin–orbit coupling. The plasma frequency is Drude's, unscreened. All electrons are taken to have one mean free path λ, which isn't calculated. Correlations that make electrons heavier are left out."], "structure": {"origin_choice": 2, "cell": {"a": 4.34, "c": 6.262}, "sites": [["Mg", "2c", 0.25, 0.25, 0.2495], ["Ni", "2a", 0.75, 0.25, 0], ["Bi", "2c", 0.25, 0.25, 0.7353]], "relaxed_in": "r²SCAN", "starting_structure": "a calculated one from the Alexandria database"}, "values": {"plasma_frequency_eV": 4.15, "rms_fermi_velocity_1e5_m_per_s": 5.32, "resistivity_times_mean_free_path_1e-16_ohm_m2": 15.5, "lowest_plasma_frequency_eV": 3.5, "highest_plasma_frequency_eV": 4.44, "resistivity_times_mean_free_path_along_best_axis_1e-16_ohm_m2": 13.6, "resistivity_times_mean_free_path_along_worst_axis_1e-16_ohm_m2": 21.5}, "ground_state": {"method": "r²SCAN", "program": "dft", "energy_above_hull_meV_per_atom": 49, "magnetic_order": "none"}, "notes_on_the_results": {"notes": ["The plasma frequency is 4.44 eV in the ab plane and 3.50 along c, with a root mean square of 4.15. On their own k-mesh, these sums have 0.46 states per eV and atom at the Fermi level.", "The resistivity times λ is 13.6 × 10⁻¹⁶ Ω m² in the ab plane and 21.5 along c, with a harmonic mean of 15.5.", "The remaining notes are on the crystal's structure and ground state.", "The crystal lies 49 meV per atom above another structure of this formula, one from the Materials Project in space group F-43m."]}, "run_times": {"this_property": ["r²SCAN single point with band energies, 2 runs (6 atoms, 392 k-points): 23 s (bands at 75 k-points) and 25 s (bands at 168 k-points) on 4 vCPUs (Intel Xeon).", "r²SCAN single point with band energies (6 atoms, 392 k-points, bands at 320 k-points): 8 s on 16 vCPUs (Intel Xeon).", "BoltzTraP2, band interpolation and Boltzmann transport, 2 runs (6 atoms, 4 bands): 3 s (75 irreducible k-points) and 4 s (168 irreducible k-points) on 4 vCPUs (Intel Xeon).", "Together these used 5.8 vCPU-minutes."]}}